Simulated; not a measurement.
{"material": "amorphous Hf₀.₆Sc₀.₄O₁.₅₄N₀.₁₇ on GaN", "family": "amorphous insulators on GaN and silicon carbide", "design": {"channel": "GaN", "host": "Hf", "guest": "Sc", "share": 0.4, "nitrogen": 0.1}, "what": "one cell of amorphous Hf₀.₆Sc₀.₄O₁.₅₄N₀.₁₇", "formula": "Hf23Sc15N7O58", "method": "Quenched from the melt with the learned potential PET-MAD, which also gave the vibrations, and relaxed with its cell in r²SCAN (our DFT code). The gap with vibrations is from one snapshot, so its difference from the gap at rest is noisy. A gap is at Γ. It passes over one filled level for every 20 anions, and up to as many empty ones that are spread over fewer than ten atoms. The optical permittivity is from r²SCAN in VASP.", "check_against_measurements": {"summary": "Barriers for holes were compared with 18 photoemission values from three groups, mostly of simple oxides on GaN. A change of insulator within one group's values was 0.63 eV off, against 1.03 eV for predicting no change, but among the metal oxides alone it was hardly better than predicting no change. Barriers for electrons failed the same check (1.6 eV off, no better than no change), and oxynitrides, the interface's own dipole and the other properties are unchecked.", "properties": {"barrier for holes": {"bar": "missed, with an error in a change of 0.63 eV, where 0.5 was allowed and predicting no change gives 1.03", "least_change_taken_as_resolved": "0.65 eV"}}, "failed": {"barrier for electrons": "an error in a change of 1.63 eV, against a bar of 0.50 and 1.60 for predicting no change"}}, "known_limit": "Against 12 measured cases on GaN and SiC, ten of this method's conduction edges were within about 0.8 eV, as often high as low. MgO's was about 3 eV too low, and that of an oxide of Al and Ti 1.5 eV too high. So a change in the barrier for electrons between insulators was no better than predicting none.", "caveats": ["By our own rule, a cell is partly crystallised if its cations' strongest Bragg peak is over half a perfect crystal's. Glassy ones have 0.15 to 0.4 of it, and some lie between.", "The hybrid's gaps of these glasses can miss those of real films by about 2 eV either way. Silica's is 9.9 eV against a measured 8.9 (Afanas'ev and Stesmans, 2000), and MgO's barriers on GaN are 2.3 eV for holes and 0.1 for electrons, against a measured 1.2 and 2.8 (Supardan and colleagues, 2019)."], "quench_ps": 14.1, "partly_crystallised": false, "density_g_cm3": 7.499, "optical_permittivity_zz": 4.57, "gap_ev": {"r2scan": 3.89, "hse06": 4.892, "dielectric_dependent_pbe0": 5.37, "dielectric_dependent_pbe0_with_vibrations": 4.955}, "cations": {"Hf": {"anions_around": 6.261, "median_bond_angstrom": 2.119}, "Sc": {"anions_around": 6.2, "median_bond_angstrom": 2.128}}, "largest_force_left_ev_angstrom": 0.04, "structure_from_learned_potential": {"lattice_angstrom": [[10.911, 0.0, 0.0], [0.0, 10.911, 0.0], [0.0, 0.0, 10.911]], "sites_fractional": [["O", 0.5817, 0.768, 0.4223], ["O", 0.6805, 0.4806, 0.5652], ["O", 0.2099, 0.3461, 0.7585], ["Sc", 0.5867, 0.3747, 0.2333], ["O", 0.7308, 0.779, 0.1862], ["O", 0.2212, 0.9259, 0.0832], ["Hf", 0.915, 0.9529, 0.2895], ["O", 0.6733, 0.2876, 0.4425], ["O", 0.2553, 0.114, 0.9024], ["Hf", 0.0697, 0.1917, 0.4094], ["O", 0.089, 0.7956, 0.8976], ["O", 0.1792, 0.3141, 0.5035], ["Sc", 0.1835, 0.9606, 0.8293], ["Hf", 0.6041, 0.0639, 0.7549], ["O", 0.8937, 0.5883, 0.3703], ["Hf", 0.2494, 0.9146, 0.2917], ["O", 0.0957, 0.0057, 0.3394], ["Hf", 0.7878, 0.6038, 0.2159], ["O", 0.7386, 0.0142, 0.6225], ["Hf", 0.9458, 0.8052, 0.7774], ["Hf", 0.5758, 0.8693, 0.2689], ["Sc", 0.5771, 0.3165, 0.5984], ["Sc", 0.3603, 0.2386, 0.8099], ["N", 0.6477, 0.5294, 0.3244], ["O", 0.3636, 0.1746, 0.1247], ["Sc", 0.6748, 0.8548, 0.5548], ["O", 0.2164, 0.3777, 0.9993], ["N", 0.2746, 0.8644, 0.4716], ["O", 0.5896, 0.6875, 0.6466], ["O", 0.649, 0.3207, 0.0216], ["Hf", 0.5487, 0.5905, 0.4759], ["O", 0.0113, 0.0874, 0.5536], ["Hf", 0.1078, 0.929, 0.5377], ["O", 0.696, 0.4585, 0.8199], ["Sc", 0.2591, 0.6948, 0.5701], ["N", 0.4616, 0.1677, 0.6623], ["O", 0.7429, 0.9373, 0.3634], ["Sc", 0.8864, 0.1159, 0.684], ["Hf", 0.4728, 0.7777, 0.78], ["O", 0.2307, 0.0123, 0.6614], ["Hf", 0.9774, 0.6688, 0.5171], ["Hf", 0.3422, 0.6166, 0.181], ["Sc", 0.6407, 0.1317, 0.048], ["Sc", 0.7505, 0.5901, 0.6975], ["O", 0.4819, 0.7338, 0.1923], ["Hf", 0.9101, 0.0144, 0.974], ["N", 0.982, 0.9938, 0.7948], ["O", 0.2514, 0.6328, 0.0183], ["Sc", 0.7804, 0.3027, 0.8617], ["Hf", 0.2603, 0.3292, 0.1653], ["Hf", 0.1042, 0.7644, 0.0767], ["Hf", 0.9206, 0.2457, 0.1628], ["O", 0.9762, 0.8309, 0.4187], ["O", 0.2896, 0.1073, 0.4055], ["O", 0.412, 0.9666, 0.2228], ["O", 0.5426, 0.6697, 0.9163], ["O", 0.61, 0.1794, 0.2301], ["O", 0.9496, 0.3187, 0.4885], ["O", 0.9116, 0.3618, 0.9931], ["O", 0.2058, 0.7443, 0.2364], ["O", 0.5048, 0.9164, 0.6452], ["N", 0.2418, 0.4833, 0.2616], ["O", 0.9059, 0.5181, 0.604], ["O", 0.8305, 0.8483, 0.9395], ["O", 0.4654, 0.475, 0.1181], ["O", 0.0702, 0.5046, 0.8493], ["Sc", 0.076, 0.2948, 0.8995], ["O", 0.7262, 0.5814, 0.0415], ["O", 0.8303, 0.7555, 0.6154], ["Sc", 0.4355, 0.1432, 0.2972], ["O", 0.5852, 0.9432, 0.077], ["O", 0.4473, 0.437, 0.5443], ["O", 0.8231, 0.3898, 0.2389], ["O", 0.76, 0.1065, 0.8878], ["O", 0.9796, 0.9038, 0.124], ["O", 0.1433, 0.5552, 0.5285], ["O", 0.4244, 0.4182, 0.8602], ["O", 0.3583, 0.8896, 0.875], ["O", 0.0982, 0.264, 0.2325], ["O", 0.6165, 0.8843, 0.8414], ["O", 0.811, 0.0952, 0.1144], ["Hf", 0.6702, 0.7888, 0.9997], ["Hf", 0.8091, 0.4262, 0.4374], ["O", 0.3266, 0.6528, 0.7405], ["O", 0.3689, 0.6208, 0.4315], ["O", 0.5326, 0.0316, 0.4191], ["N", 0.8972, 0.14, 0.3246], ["Hf", 0.2531, 0.5159, 0.8642], ["O", 0.7021, 0.2298, 0.7079], ["Hf", 0.3749, 0.0125, 0.0247], ["Hf", 0.5707, 0.4821, 0.9581], ["Sc", 0.7085, 0.1208, 0.3806], ["Hf", 0.3838, 0.0293, 0.5519], ["N", 0.0837, 0.7758, 0.6411], ["O", 0.9506, 0.2805, 0.7571], ["O", 0.8602, 0.6491, 0.8296], ["O", 0.5036, 0.119, 0.9118], ["Hf", 0.2936, 0.4408, 0.4337], ["O", 0.9666, 0.6383, 0.1096], ["O", 0.0209, 0.1586, 0.0174], ["Sc", 0.9212, 0.544, 0.9601], ["Sc", 0.0575, 0.3954, 0.6301], ["O", 0.413, 0.3265, 0.3163]]}, "structure_after_r2scan": {"lattice_angstrom": [[10.613, 0.197, 0.186], [0.197, 11.067, 0.131], [0.186, 0.131, 10.954]], "sites_fractional": [["O", 0.5931, 0.7677, 0.4176], ["O", 0.6783, 0.4819, 0.5678], ["O", 0.2097, 0.3548, 0.7619], ["Sc", 0.5937, 0.3701, 0.242], ["O", 0.7097, 0.7659, 0.1763], ["O", 0.2296, 0.9146, 0.0831], ["Hf", 0.9302, 0.9558, 0.2908], ["O", 0.671, 0.2905, 0.439], ["O", 0.2466, 0.126, 0.8982], ["Hf", 0.0815, 0.1883, 0.4096], ["O", 0.0985, 0.8009, 0.8932], ["O", 0.1759, 0.3154, 0.5062], ["Sc", 0.1837, 0.9664, 0.8321], ["Hf", 0.6072, 0.0639, 0.7528], ["O", 0.8926, 0.5861, 0.3716], ["Hf", 0.2656, 0.8817, 0.2834], ["O", 0.1148, 0.9964, 0.3366], ["Hf", 0.7883, 0.5998, 0.2156], ["O", 0.739, 0.0269, 0.5998], ["Hf", 0.9497, 0.805, 0.78], ["Hf", 0.5746, 0.8759, 0.2654], ["Sc", 0.5741, 0.3211, 0.5973], ["Sc", 0.3665, 0.2456, 0.8141], ["N", 0.643, 0.5272, 0.3254], ["O", 0.3766, 0.1845, 0.1178], ["Sc", 0.6756, 0.8575, 0.5484], ["O", 0.2053, 0.3817, 0.9978], ["N", 0.2871, 0.8556, 0.4715], ["O", 0.5834, 0.6915, 0.642], ["O", 0.647, 0.3175, 0.0204], ["Hf", 0.5463, 0.5953, 0.4728], ["O", 0.0192, 0.083, 0.5486], ["Hf", 0.1144, 0.9212, 0.5331], ["O", 0.7161, 0.4623, 0.8296], ["Sc", 0.2629, 0.6877, 0.5735], ["N", 0.4618, 0.1702, 0.6602], ["O", 0.747, 0.9368, 0.3483], ["Sc", 0.89, 0.1214, 0.6749], ["Hf", 0.4729, 0.7806, 0.7805], ["O", 0.2305, 0.0005, 0.6618], ["Hf", 0.9783, 0.6674, 0.5148], ["Hf", 0.3358, 0.6115, 0.1947], ["Sc", 0.6312, 0.1353, 0.0523], ["Sc", 0.746, 0.5949, 0.6976], ["O", 0.4329, 0.7633, 0.2269], ["Hf", 0.9073, 0.0166, 0.9745], ["N", 0.9778, 0.9903, 0.7881], ["O", 0.2529, 0.6276, 0.0229], ["Sc", 0.7837, 0.2968, 0.8638], ["Hf", 0.2627, 0.3363, 0.1602], ["Hf", 0.0989, 0.7558, 0.0717], ["Hf", 0.923, 0.2419, 0.163], ["O", 0.9793, 0.8303, 0.4213], ["O", 0.2838, 0.1228, 0.4229], ["O", 0.4088, 0.9848, 0.2216], ["O", 0.5432, 0.6697, 0.9149], ["O", 0.6122, 0.1777, 0.2377], ["O", 0.9445, 0.3104, 0.4984], ["O", 0.9185, 0.3546, 0.9906], ["O", 0.1806, 0.7316, 0.2369], ["O", 0.511, 0.9224, 0.6475], ["N", 0.2283, 0.48, 0.2637], ["O", 0.906, 0.5198, 0.6082], ["O", 0.845, 0.8521, 0.9524], ["O", 0.464, 0.4775, 0.1235], ["O", 0.0623, 0.5338, 0.8388], ["Sc", 0.0872, 0.275, 0.9021], ["O", 0.7218, 0.5682, 0.0486], ["O", 0.8292, 0.7547, 0.6162], ["Sc", 0.4301, 0.1461, 0.2997], ["O", 0.5793, 0.9394, 0.0683], ["O", 0.4395, 0.4464, 0.5518], ["O", 0.8254, 0.3886, 0.2405], ["O", 0.7553, 0.1039, 0.8875], ["O", 0.9805, 0.9016, 0.1255], ["O", 0.1464, 0.5524, 0.5304], ["O", 0.4281, 0.4212, 0.8615], ["O", 0.3651, 0.9018, 0.8747], ["O", 0.1045, 0.2594, 0.2292], ["O", 0.6294, 0.8792, 0.8317], ["O", 0.8082, 0.1041, 0.1113], ["Hf", 0.6825, 0.7801, 0.9849], ["Hf", 0.8115, 0.4251, 0.4391], ["O", 0.3279, 0.6588, 0.7459], ["O", 0.3669, 0.614, 0.4112], ["O", 0.5307, 0.0263, 0.4166], ["N", 0.903, 0.1382, 0.3252], ["Hf", 0.2463, 0.5225, 0.8655], ["O", 0.7025, 0.2337, 0.7093], ["Hf", 0.3756, 0.0148, 0.0272], ["Hf", 0.5698, 0.4826, 0.9611], ["Sc", 0.7114, 0.1162, 0.3942], ["Hf", 0.3845, 0.0352, 0.5559], ["N", 0.0857, 0.7678, 0.636], ["O", 0.9586, 0.2724, 0.761], ["O", 0.8251, 0.6713, 0.8437], ["O", 0.5021, 0.1225, 0.9063], ["Hf", 0.291, 0.4385, 0.4339], ["O", 0.959, 0.6328, 0.0959], ["O", 0.0278, 0.1448, 0.0203], ["Sc", 0.9052, 0.5379, 0.9508], ["Sc", 0.057, 0.3943, 0.6348], ["O", 0.4138, 0.3277, 0.3192]]}, "run_times": ["r²SCAN and HSE06 on the channel's crystal in our DFT code (4 atoms): 11 s on 16 vCPUs (Intel Xeon).", "melt, quench and vibrations of the glass with PET-MAD, 6 runs (103 atoms): 2,194 to 2,253 s each on 4 vCPUs (AMD EPYC).", "r²SCAN relaxation of the glass in our DFT code, 6 runs (103 atoms): 205 to 877 s each on 16 vCPUs (AMD EPYC, Intel Xeon).", "levels of the glass in our DFT code, once with HSE06 and twice with dielectric-dependent PBE0, 6 runs (103 atoms): 494 to 737 s each on 16 vCPUs (AMD EPYC, Intel Xeon).", "melt and quench of the insulator on the channel with PET-MAD, 10 runs (285 atoms): 763 to 2,072 s each on 16 vCPUs (AMD EPYC, Intel Xeon).", "r²SCAN relaxation of the stack in our DFT code, 10 runs (375 atoms): 367 to 863 s each on 16 vCPUs (AMD EPYC, Intel Xeon)."]}